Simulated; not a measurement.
{"formula": "CsCl", "space_group": "Fm-3m", "property": "Bader charges", "method": {"name": "r²SCAN+rVV10, with Bader's analysis of the density", "program": "our DFT code", "known_error": "In our tests on over 100 crystals, our DFT code's and VASP's mean charges of an element differed by 0.01 e in the median, and by about 0.3 e at most, in perchlorates, where our DFT code's match a calculation with all the electrons."}, "notes": ["A Bader charge is not an oxidation state: in a salt it's usually smaller, and in an alloy it also counts how the atoms share the space.", "Our own script averages the atoms' charges, and gives any maximum of the density on a bond between two like atoms of a non-metal or metalloid to those atoms.", "The remaining notes are on the crystal's structure and ground state.", "A real form can lie above another if it is made at high pressure or temperature. DFT can also misrank two forms, as r²SCAN puts rutile above anatase, and hcp Co above bcc.", "The gap of a halide in r²SCAN+rVV10 is typically 25 to 35% too narrow, by our tests."], "structure": {"cell": {"a": 6.923}, "sites": [["Cs", "4a", 0, 0, 0], ["Cl", "4b", 0.5, 0.5, 0.5]], "relaxed_in": "r²SCAN+rVV10", "starting_structure": "a calculated one from the Materials Project"}, "values": {"mean_charges_e": {"Cs": 0.85, "Cl": -0.85}, "mean_basin_volumes_Å3": {"Cs": 40.0, "Cl": 39.6}}, "ground_state": {"method": "r²SCAN+rVV10", "program": "our DFT code", "energy_above_hull_meV_per_atom": 39, "magnetic_order": "none"}, "notes_on_the_results": {"notes": ["The basins leave out 4% of the cell, where the density is under 0.001 electrons per bohr³.", "The remaining notes are on the crystal's structure and ground state.", "The crystal lies 39 meV per atom above another structure of this formula, a measured one (COD 9008789) in space group Pm-3m."]}, "run_times": {"this_property": ["Our DFT code, r²SCAN+rVV10 single point with Bader charges (2 atoms, 8×8×8 k-mesh): 4 s on 4 vCPUs (AMD EPYC)."]}}